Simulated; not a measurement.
{"formula": "Hf4CO", "space_group": "I4_1md", "property": "relaxed structure and formation energy", "method": {"name": "r²SCAN", "program": "dft", "known_error": "On alloys and other crystals with few anions or none in our tests, it missed measured formation enthalpies by 0.05 eV per atom and volumes by 1.5% on average. Its competing phases and elements may have used any of our builds. Put on one zero, their energies agreed within 0.13 meV per atom in nine of ten, but about one magnetic run in fifty ended in another state."}, "notes": ["A learned potential took the relaxation's first steps, and DFT finished it. No distortion of lower symmetry was looked for, except any that an order of spins or orbitals brings, so the crystal may be unstable against one.", "The values with spin–orbit coupling rest on a further run, with no atom moved. All the others leave it out.", "The hull is built from a list of measured and predicted phases of these elements, in the same method. Most of those were relaxed by a learned potential and then loosely by DFT, which in a few left the potential's cell as it was.", "In our tests the cohesive energies of 22 transition metals missed by 0.4 eV per atom on average, and a compound carries its elements' errors in proportion.", "The states at the Fermi level are averaged over about 0.1 eV.", "A label such as Hf1 counts that element's sites, in the structure's order.", "The formation energy is relative to hcp Hf, graphite and O₂ molecules.", "Our list of phases has no other structure of this formula, so none was compared."], "values": {"formation_energy_eV_per_atom": -1.29, "energy_above_hull_meV_per_atom": 69, "cohesive_energy_eV_per_atom": 7.27, "band_gap_eV": 0.0, "states_at_fermi_level_per_eV_per_atom": 0.29, "unenhanced_sommerfeld_coefficient_mJ_per_K2_per_mol_of_atoms": 0.67, "density_g_per_cm3": 13.04, "volume_Å3_per_atom": 15.75, "magnetic_order": "none", "formation_energy_with_spin_orbit_eV_per_atom": -1.289, "band_gap_with_spin_orbit_eV": 0.0, "states_at_fermi_level_with_spin_orbit_per_eV_per_atom": 0.29, "dimensions_of_bonding": 3, "is_polar": true, "nearest_neighbours_Å": {"Hf–C": 2.23, "Hf–O": 2.24}, "neighbours": {"Hf1": "2 O at 2.24 Å, 1 C at 2.24 Å and 11 Hf at 3.12 to 3.29 Å", "Hf2": "2 C at 2.23 and 2.28 Å, 1 O at 2.29 Å and 11 Hf at 3.12 to 3.29 Å", "C": "6 Hf (2 at 2.23, 2 at 2.24 and 2 at 2.28 Å) [CHf₆ octahedron, angles 86 to 93°]", "O": "6 Hf (4 at 2.24 and 2 at 2.29 Å) [OHf₆ octahedron, angles 86 to 93°]"}, "lowest_mixture_of_other_formulas": [{"formula": "Hf6O", "space_group": "P-31c", "share_of_atoms": 0.424, "formation_energy_eV_per_atom": -0.865, "structure_is_by_analogy": true}, {"formula": "Hf3C2", "space_group": "Fddd", "share_of_atoms": 0.417, "formation_energy_eV_per_atom": -0.929, "structure_is_from": "Alexandria"}, {"formula": "HfO2", "space_group": "P2_1/c", "share_of_atoms": 0.159, "formation_energy_eV_per_atom": -3.802, "structure_is_from": "the Materials Project"}], "energy_above_that_mixture_meV_per_atom": 69}, "structure": {"cell": {"a": 7.588, "c": 6.565}, "sites": [["Hf", "8b", 0, 0.2053, 0], ["Hf", "8b", 0, 0.2055, 0.4991], ["C", "4a", 0, 0, 0.2452], ["O", "4a", 0, 0, 0.7541]], "relaxed_in": "r²SCAN", "before_relaxation": {"source": "a calculated one from the Alexandria database", "space_group": "I4_1md", "cell": {"a": 7.62, "c": 6.58}, "sites": [["Hf", "8b", 0, 0.2054, 0], ["Hf", "8b", 0, 0.2056, 0.4983], ["C", "4a", 0, 0, 0.2452], ["O", "4a", 0, 0, 0.7534]]}}, "notes_on_the_results": {"notes": ["Through its 1 C and 2 O, Hf1 shares an edge with 1 Hf, and corners with 13 Hf (Hf–C/O–Hf 90 to 179°). Through its 2 C and 1 O, Hf2 shares an edge with 1 Hf, and corners with 13 Hf (Hf–C/O–Hf 90 to 179°).", "No lower state came from starting with parallel spins.", "Its electrons could fill whole bands, but these overlap the next by at least 1.13 eV."]}, "run_times": {"relaxation_and_ground_state": ["The learned potential PET-MAD, first guess at the structure, which DFT may not use (12 atoms): 12 s on 4 vCPUs (Intel Xeon).", "r²SCAN single point, 5 runs (12 atoms): from 16 s (192 k-points, light settings) to 31 s (8×8×8 k-mesh) on 4 vCPUs (AMD EPYC), summing to 2.0 min.", "r²SCAN relaxation (12 atoms, 192 k-points, 5 steps): 13 s on 16 vCPUs (AMD EPYC).", "r²SCAN single point with band energies (12 atoms, 256 k-points, bands at 117 k-points): 17 s on 16 vCPUs (AMD EPYC).", "r²SCAN single point with density of states (12 atoms, 5×5×5 k-mesh, 10×10×10 k-mesh for the density of states): 13 s on 16 vCPUs (AMD EPYC).", "r²SCAN+SOC single point with density of states (12 atoms, 5×5×5 k-mesh, 10×10×10 k-mesh for the density of states): 54 s on 16 vCPUs (AMD EPYC).", "Together these used 35 vCPU-minutes."]}}